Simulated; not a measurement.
{"series": "Knocking atoms off amorphous HfO₂ with 6.7 OH per nm², then modified (OH replaced by Cl: 4 in the cell, or 3.3 per nm²), along the normal", "what_changes": "the kicked atoms", "about": "These values are gathered from the members' own records, and the series may have further members that aren't given here. A pair of members is compared in the methods that have both. The methods disagree on it if two put it in opposite orders, each by more than any stated margin, and it's otherwise too close to tell if one is within that margin. Signs are counted likewise. A percentage is null where the mean size is within the margin. Agreement between methods doesn't show that they're right.", "quantities": [{"quantity": "the least kick that takes it off, in eV", "methods_and_checks": ["Molecular dynamics in r²SCAN in VASP, on few k-points, with each threshold found to within 3%. Where surfaces are compared, each has one site, chosen for its few bonds to the host, and beside a foreign atom if any is. It needn't be the easiest site. A group's atoms all get the same velocity, and the threshold for a recoil of just one of them could be quite different. A sample was searched again in other functionals. Three thresholds in r²SCAN were checked against electron-beam damage. A threshold's largest part is the energy to free an atom, which was checked by 24 elements' cohesive energies, without zero-point or spin–orbit terms. In r²SCAN those are a mean of 0.36 eV (6%) off, and the differences between elements 0.51 eV (25%), of which 94% have the right sign. The three thresholds meet the marks that were set beforehand, and those differences miss theirs, of 20%. Neither check has a surface of this sort, so it's unchecked."], "members": [{"member": "Hf from atom 80, with 7 bonds to Cl and O", "note": "HfCl₂(OH)₂ leaves. Its own record lists doubts."}, {"member": "HfCl from atom 63, with 5 bonds to O", "note": "HfClO(OH)₂ leaves. Its own record lists doubts.", "r²SCAN": 17.5}, {"member": "HfCl from atom 79, with 6 bonds to Hf and O", "note": "HfClO(OH) leaves. Its own record lists doubts.", "r²SCAN": 21.8}, {"member": "HfCl from atom 80, with 7 bonds to Cl, Hf and O", "note": "HfCl₂(OH)₂ leaves. Its own record lists doubts.", "r²SCAN": 13.9}, {"member": "HfCl₂ from atom 80, with 7 bonds to Hf and O", "note": "HfCl₂(OH)₂ leaves. Its own record lists doubts.", "r²SCAN": 18.7}]}, {"quantity": "the frozen removal energy, in eV", "methods_and_checks": ["In VASP, on few k-points. The energy to take the kicked atoms far away with every atom frozen, theirs and the slab's, as single points on the r²SCAN structure. The slab and the free atoms are each neutral, and each the lowest that a few starting spins led to. The other methods start from r²SCAN's electronic states, and only rVV10 has long-range dispersion. Nothing relaxes, so it's more than a desorption energy. It can't be measured."], "members": [{"member": "Hf from atom 80, with 7 bonds to Cl and O", "note": "Its own record lists doubts.", "r²SCAN": 24.22, "r²SCAN+rVV10": 24.53, "PBEsol": 23.99, "RPBE": 21.65, "HSE06": 24.44}, {"member": "HfCl from atom 63, with 5 bonds to O", "note": "Its own record lists doubts.", "r²SCAN": 20.26, "r²SCAN+rVV10": 20.58, "PBEsol": 20.06, "RPBE": 18.05, "HSE06": 20.26}, {"member": "HfCl from atom 79, with 6 bonds to Hf and O", "note": "Its own record lists doubts.", "r²SCAN": 19.59, "r²SCAN+rVV10": 20.04, "PBEsol": 19.49, "RPBE": 17.29, "HSE06": 19.48}, {"member": "HfCl from atom 80, with 7 bonds to Cl, Hf and O", "note": "Its own record lists doubts.", "r²SCAN": 20.99, "r²SCAN+rVV10": 21.45, "PBEsol": 20.8, "RPBE": 18.29, "HSE06": 20.96}, {"member": "HfCl₂ from atom 80, with 7 bonds to Hf and O", "note": "Its own record lists doubts.", "r²SCAN": 20.48, "r²SCAN+rVV10": 21.04, "PBEsol": 20.2, "RPBE": 17.59, "HSE06": 20.4}], "agreement": {"margin": 0.1, "all methods": {"on_each_member's_sign": {"agree": 5, "disagree": 0}, "on_each_pair's_order": {"agree": 9, "disagree": 1}}, "r²SCAN+rVV10 against r²SCAN": {"on_each_member's_sign": {"agree": 5, "disagree": 0}, "on_each_pair's_order": {"agree": 10, "disagree": 0}, "mean_difference": 0.42, "mean_absolute_difference_as_percent_of_the_mean_size": 2.0, "mean_absolute_difference_in_changes_between_members_as_percent_of_their_mean_size": 6.4}, "PBEsol against r²SCAN": {"on_each_member's_sign": {"agree": 5, "disagree": 0}, "on_each_pair's_order": {"agree": 10, "disagree": 0}, "mean_difference": -0.2, "mean_absolute_difference_as_percent_of_the_mean_size": 0.9, "mean_absolute_difference_in_changes_between_members_as_percent_of_their_mean_size": 4.0}, "RPBE against r²SCAN": {"on_each_member's_sign": {"agree": 5, "disagree": 0}, "on_each_pair's_order": {"agree": 9, "disagree": 1}, "mean_difference": -2.53, "mean_absolute_difference_as_percent_of_the_mean_size": 12.0, "mean_absolute_difference_in_changes_between_members_as_percent_of_their_mean_size": 17.6}, "HSE06 against r²SCAN": {"on_each_member's_sign": {"agree": 5, "disagree": 0}, "on_each_pair's_order": {"agree": 10, "disagree": 0}, "mean_difference": 0.0, "mean_absolute_difference_as_percent_of_the_mean_size": 0.4, "mean_absolute_difference_in_changes_between_members_as_percent_of_their_mean_size": 7.4}}}]}